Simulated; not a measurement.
{"subject": "Diffusion of one Sb adatom at a B step (with a triangular microfacet) of Au(111)", "series": ["Adatoms at a B step (with a triangular microfacet) of Au(111), in which the adatom changes", "Sb adatoms at a B step (with a triangular microfacet) of metals' close-packed faces, in which the substrate's metal changes"], "substrate": "The cell has Au₉₆ and one adatom, in 11.60 × 13.60 Å at 90°, and is 25.6 Å high. It was cut from the fcc crystal (a = 4.101 Å in r²SCAN+rVV10), with close-packed rows along x, and its lowest 48 atoms are held. The slab is the vicinal (3 3 2) face, whose straight steps have no kinks and lie only five or six rows apart. The clean slab was relaxed in each semilocal method, also from one random shake, which found nothing lower by over 0.02 eV. No other reconstruction was tried, whatever the real face does.", "method": {"r²SCAN+rVV10": "Plane-wave PAW in the DFT code, with a cutoff of 450 eV (the middle of a smooth one), 3 × 3 k-points centred on Γ, Gaussian smearing of 0.15 eV extrapolated to zero, and a dipole correction. Spin is collinear, with a free moment. Each site and saddle is converged to 0.03 eV/Å on DFT's own forces, and each saddle's DFT curvature along its path is negative or nearly zero, unless a doubt says otherwise. Forces had an SCF tolerance of 1e-6 eV an atom, which is looser than the default. Each energy had the default, and the program's search for lower electronic states.", "PBEsol": "Converged in the same way at its own lattice constant (-0.4%), with a cutoff of 420 eV. Its points began at r²SCAN+rVV10's, and it had no search of its own for other sites or paths.", "RPBE": "Converged in the same way at its own lattice constant (+2.4%), with a cutoff of 420 eV. Its points began at r²SCAN+rVV10's, and it had no search of its own for other sites or paths.", "search": "The learned potential PET-MAD-S v1.6.0, corrected to this case's 39 r²SCAN+rVV10 points, proposed the structures. From 19 unlike places it found 8 sites and traced 10 paths between sites, and 3 exchanges with one surface atom, of which DFT followed the lowest if it came within about 0.6 eV of the hops. Every energy here is DFT's, but which sites a saddle joins, and the stability of each point in other directions, rest on that corrected potential.", "left_out": "The energies have no zero-point or thermal part, and no spin–orbit coupling. The cell is neutral, and the surface has no defects but those named."}, "known_errors": ["Against 5 measured barriers along steps, r²SCAN+rVV10's median error is 35% (0.27 eV), and against 10 measured Ehrlich–Schwoebel barriers it is 0.15 eV (120% of their mean size), with 0.68 eV the worst. PBEsol's are 39% and 136%, and RPBE's 30% and 98%. Always guessing the median measured value would err by 18% and 0.05 eV (44%), so both miss our marks. It was noticed afterwards that one measured descent probably counts from a trap at the step's brink. Counted so, r²SCAN+rVV10's median error falls to 0.10 eV (85%), which still misses. Real steps have kinks, at which descent can be easier. On flat faces, mostly of metals, r²SCAN+rVV10's barriers have a median error of 26% against 87 measurements, which misses our mark of 20%.", "Against 26 measured adsorption energies of metal atoms, nearly all on metals, r²SCAN+rVV10's median error is 26% (0.53 eV; always guessing the measured median gives 15%), and it binds too strongly in 21. That misses our mark of 10%.", "A harder search from other starts, begun on another potential, was made for 7 random cases of this sort (1 slower one had not ended, and may do worse). It changed none of 27 barriers by over 0.03 eV, and 1 more had a value in only one of the searches. Rearranged structures are only met by chance, and it met one over 0.1 eV below the usual search's lowest in none of those cases.", "In 4 random cases at steps, one more layer with a finer k-mesh and more vacuum changed barriers by a mean of 0.02 eV (4% of their mean size) and at most 0.05 eV, and adsorption energies by a mean of 0.01 eV (1% or less of their mean size) and at most 0.01 eV. It changed one case's Ehrlich–Schwoebel barriers by more, from +0.09 to -0.06 eV by a hop, and from -0.07 to -0.16 by exchange. Wider terraces weren't tried. "], "meanings": "An adsorption energy is from the clean slab and the free atom, and is negative where the atom binds. The terrace's hop runs along the step, between the first and second rows behind the edge's own. A barrier for descending counts from the lowest site at the brink, or from the terrace's if the brink has none. An Ehrlich–Schwoebel barrier is the descent's saddle less that of the terrace's hop. In an exchange the adatom takes the place of an atom of the edge, and pushes it out to the step's foot. Exchange on the terrace and along the foot isn't covered, though on some (100) faces it is the terrace's easier move.", "energies_eV": {"barrier for hopping on the terrace": {"PBEsol": 0.138}, "barrier for hopping along the step's foot": {"r²SCAN+rVV10": 0.445, "PBEsol": 0.455, "RPBE": 0.332}, "barrier for descending by a hop": {"r²SCAN+rVV10": 0.704, "PBEsol": 0.729, "RPBE": 0.64}, "Ehrlich–Schwoebel barrier, by a hop": {"r²SCAN+rVV10": 0.385, "PBEsol": 0.39, "RPBE": 0.347}, "barrier for descending by exchange": {"r²SCAN+rVV10": 0.224, "PBEsol": 0.214, "RPBE": 0.237}, "Ehrlich–Schwoebel barrier, by exchange": {"r²SCAN+rVV10": -0.094, "PBEsol": -0.125, "RPBE": -0.056}, "energy at the step's foot, from the terrace": {"r²SCAN+rVV10": -0.498, "PBEsol": -0.546, "RPBE": -0.319}, "adsorption energy at the step's foot": {"r²SCAN+rVV10": -3.718, "PBEsol": -4.084, "RPBE": -2.851}}, "agreement_between_methods": ["The barrier for hopping along the step's foot spans 0.123 eV among these 3 methods, or 30% of their mean size.", "The adsorption energy at the step's foot spans 1.233 eV among these 3 methods, or 35% of their mean size.", "Of descent by a hop and descent by exchange, descent by exchange is lower in r²SCAN+rVV10, PBEsol and RPBE.", "They agree on the sign of each energy that more than one of them gives."], "rates_per_second": {"about": "At 25, 100, 250 and 400 °C, for crossing one copy of that saddle from the site that its barrier counts from, by transition-state theory with no tunnelling or recrossing. Every method takes r²SCAN+rVV10's prefactors, which treat the adatom alone, on a held slab, as a quantum harmonic oscillator. The prefactors haven't been checked against measurements, and an error of 0.1 eV in a barrier changes a rate 49-fold at 25 °C and 5.6-fold at 400 °C.", "hopping on the terrace": {"prefactor": "2.5e12, 2.5e12, 2.5e12, 2.5e12 (from vibrations of 2.8, 2.9 and 4.7 THz at the site, and 3.3 and 4.7 THz across the saddle)", "note": "The barrier is under 3 kT from 250 °C in r²SCAN+rVV10 and RPBE, and from 400 °C in PBEsol. The motion is then no longer by separate hops, and the rate is only a scale.", "r²SCAN+rVV10": "1.4e10, 3.9e10, 1.3e11, 2.5e11", "PBEsol": "1.2e10, 3.5e10, 1.2e11, 2.3e11", "RPBE": "3.4e10, 8.0e10, 2.2e11, 3.7e11", "fastest_over_slowest": "2.9, 2.3, 1.8, 1.6"}, "hopping along the step's foot": {"prefactor": "1.4e12, 1.4e12, 1.4e12, 1.4e12 (from vibrations of 2.1, 2.7 and 3.7 THz at the site, and 3.6 and 4.1 THz across the saddle)", "r²SCAN+rVV10": "4.3e4, 1.4e6, 7.4e7, 6.7e8", "PBEsol": "2.9e4, 1.0e6, 5.9e7, 5.6e8", "RPBE": "3.5e6, 4.7e7, 9.1e8, 4.7e9", "fastest_over_slowest": "1.2e2, 46, 15, 8.3"}, "descending by a hop": {"prefactor": "2.8e12, 2.8e12, 2.8e12, 2.8e12 (from vibrations of 3.0, 3.1 and 4.7 THz at the site, and 3.5 and 4.4 THz across the saddle)", "r²SCAN+rVV10": "3.5e0, 8.7e2, 4.6e5, 1.5e7", "PBEsol": "1.3e0, 4.0e2, 2.6e5, 9.7e6", "RPBE": "4.3e1, 6.4e3, 1.9e6, 4.5e7", "fastest_over_slowest": "32, 16, 7.2, 4.6"}, "descending by exchange": {"prefactor": "2.5e12, 2.5e12, 2.5e12, 2.5e12 (assumed to be that for hopping on the terrace, so these rates may be tenfold off or more)", "r²SCAN+rVV10": "4.1e8, 2.4e9, 1.8e10, 5.3e10", "PBEsol": "6.1e8, 3.3e9, 2.2e10, 6.3e10", "RPBE": "2.5e8, 1.6e9, 1.3e10, 4.2e10", "fastest_over_slowest": "2.4, 2, 1.7, 1.5"}}, "sites_and_saddles_in_r²SCAN+rVV10": {"terrace site": {"nearest_neighbours_A": "1 Au at 2.62, 1 Au at 2.63, 1 Au at 2.64", "distance_beyond_the_edge's_row_A": -3.18, "height_over_the_edge's_row_A": 2.09, "most_displaced_atom_of_the_slab": "Au, by 0.22 Å", "adatom's_Bader_charge_e": 0.57, "adatom's_Hirshfeld_moment_muB": 0.0, "change_in_the_work_function_eV": -0.18, "atoms_around_the_adatom_A": "Sb 0.00 0.00 0.00; Au 0.00 -1.43 -2.20; Au 1.63 1.20 -1.68; Au -1.63 1.20 -1.68; Au 0.00 3.50 -1.53; Au 2.92 -1.27 -2.19; Au -2.93 -1.27 -2.19"}, "saddle on the terrace": {"nearest_neighbours_A": "1 Au at 2.60, 1 Au at 2.61, 1 Au at 2.75", "distance_beyond_the_edge's_row_A": -3.78, "height_over_the_edge's_row_A": 2.11, "most_displaced_atom_of_the_slab": "Au, by 0.31 Å", "adatom's_Bader_charge_e": 0.57, "adatom's_Hirshfeld_moment_muB": 0.0, "change_in_the_work_function_eV": -0.18, "adatom's_rough_share_of_the_motion_along_the_path": 0.58, "atoms_around_the_adatom_A": "Sb 0.00 0.00 0.00; Au 1.21 -0.84 -2.15; Au -0.55 1.94 -1.65; Au -1.84 -0.69 -1.92; Au 2.43 1.63 -1.52; Au -0.38 -3.11 -2.50; Au -3.38 1.73 -1.63"}, "site at the brink": {"energy_over_the_terrace_site_eV": -0.185, "nearest_neighbours_A": "2 Au at 2.62, 1 Au at 2.63", "distance_beyond_the_edge's_row_A": -0.59, "height_over_the_edge's_row_A": 1.95, "most_displaced_atom_of_the_slab": "Au, by 0.28 Å", "adatom's_Bader_charge_e": 0.54, "adatom's_Hirshfeld_moment_muB": 0.0, "change_in_the_work_function_eV": -0.1, "atoms_around_the_adatom_A": "Sb 0.00 0.00 0.00; Au 1.62 1.12 -1.73; Au -1.62 1.11 -1.73; Au 0.00 -1.63 -2.06; Au 2.90 -1.47 -2.09; Au -2.90 -1.47 -2.09"}, "saddle of the descent by a hop": {"energy_over_the_terrace_site_eV": 0.519, "nearest_neighbours_A": "2 Au at 2.56", "distance_beyond_the_edge's_row_A": 1.01, "height_over_the_edge's_row_A": 1.84, "most_displaced_atom_of_the_slab": "Au, by 0.22 Å", "adatom's_Bader_charge_e": 0.47, "adatom's_Hirshfeld_moment_muB": 0.52, "cell's_moment_muB": 0.58, "change_in_the_work_function_eV": -0.1, "adatom's_rough_share_of_the_motion_along_the_path": 0.93, "atoms_around_the_adatom_A": "Sb 0.00 0.00 0.00; Au -1.64 -0.63 -1.87; Au 1.64 -0.63 -1.87; Au 0.00 -3.02 -2.25; Au 0.00 0.92 -3.79; Au -2.93 -3.09 -2.27; Au 2.93 -3.09 -2.27"}, "saddle of the descent by exchange": {"energy_over_the_terrace_site_eV": 0.039, "nearest_neighbours_A": "1 Au at 2.63, 1 Au at 2.71, 1 Au at 2.77, 1 Au at 2.79", "distance_beyond_the_edge's_row_A": -0.26, "height_over_the_edge's_row_A": 0.96, "most_displaced_atom_of_the_slab": "Au, by 2.06 Å, with its neighbours 1 Sb at 2.63, 1 Au at 2.64, 1 Au at 2.79, 1 Au at 2.90, 1 Au at 2.99 Å", "adatom's_Bader_charge_e": 0.57, "adatom's_Hirshfeld_moment_muB": 0.0, "change_in_the_work_function_eV": -0.12, "adatom's_rough_share_of_the_motion_along_the_path": 0.53, "atoms_around_the_adatom_A": "Sb 0.00 0.00 0.00; Au -1.00 2.34 -0.65; Au 1.26 -2.10 -1.17; Au -1.70 -1.88 -1.13; Au 2.62 0.40 -0.86; Au -0.25 -0.45 -3.26; Au -3.25 0.53 -0.90; Au 1.14 2.03 -2.71; Au -1.88 1.94 -3.11"}, "site at the step's foot": {"energy_over_the_terrace_site_eV": -0.498, "nearest_neighbours_A": "1 Au at 2.74, 2 Au at 2.77, 2 Au at 2.85", "distance_beyond_the_edge's_row_A": 2.45, "height_over_the_edge's_row_A": 0.03, "most_displaced_atom_of_the_slab": "Au, by 0.37 Å", "adatom's_Bader_charge_e": 0.54, "adatom's_Hirshfeld_moment_muB": 0.0, "change_in_the_work_function_eV": -0.08, "atoms_around_the_adatom_A": "Sb 0.00 0.00 0.00; Au 0.00 -0.90 -2.59; Au -1.52 -2.28 -0.39; Au 1.52 -2.28 -0.39; Au 1.48 1.62 -1.81; Au -1.48 1.62 -1.81; Au 2.95 -0.77 -2.34; Au -2.95 -0.77 -2.34"}, "saddle along the step's foot": {"energy_over_the_terrace_site_eV": -0.053, "nearest_neighbours_A": "1 Au at 2.61, 1 Au at 2.66, 1 Au at 2.82, 1 Au at 2.83", "distance_beyond_the_edge's_row_A": 2.39, "height_over_the_edge's_row_A": 0.02, "most_displaced_atom_of_the_slab": "Au, by 0.31 Å", "adatom's_Bader_charge_e": 0.55, "adatom's_Hirshfeld_moment_muB": 0.0, "change_in_the_work_function_eV": -0.1, "adatom's_rough_share_of_the_motion_along_the_path": 0.77, "atoms_around_the_adatom_A": "Sb 0.00 0.00 0.00; Au 0.00 -2.60 -0.25; Au 0.00 1.78 -1.97; Au 1.50 -0.76 -2.27; Au -1.51 -0.76 -2.27; Au 2.91 -2.41 -0.40; Au -2.92 -2.41 -0.40; Au 2.93 1.69 -1.93; Au -2.94 1.69 -1.93"}}, "clean_surface": {"work_function_eV": {"r²SCAN+rVV10": 5.19, "PBEsol": 5.21, "RPBE": 4.96}}, "free_atom": {"moment_muB": {"r²SCAN+rVV10": 3.0, "PBEsol": 3.0, "RPBE": 3.0}}, "run_times": ["r²SCAN+rVV10 relaxation of a bulk metal in the DFT code (1 atoms): 8 s on 8 vCPUs (AMD EPYC).", "r²SCAN+rVV10 relaxation of a clean slab (96 atoms): 1,033 s on 16 vCPUs (Intel Xeon).", "search for sites and paths on the learned potential PET-MAD-S v1.6.0 (97 atoms): 739 s on 8 vCPUs (AMD EPYC).", "r²SCAN+rVV10 single points that steer the search in the DFT code, 6 runs (97 atoms): 18 to 21 s each on one H100.", "search for sites and paths on the learned potential PET-MAD-S v1.6.0, corrected to the DFT points so far, 4 runs (97 atoms): 296 to 677 s each on 8 vCPUs (AMD EPYC, Intel Xeon).", "r²SCAN+rVV10 points that settle a minimum, and its search for lower states, in the DFT code, 3 runs (97 atoms): 46 to 58 s each on one H100.", "r²SCAN+rVV10 points that settle a saddle, and its search for lower states, in the DFT code, 5 runs (97 atoms): 54 to 138 s each on one H100.", "r²SCAN+rVV10 single point of a clean slab, with the search for lower states, in the DFT code (96 atoms): 1,670 s on 16 vCPUs (Intel Xeon).", "r²SCAN+rVV10 states of a free atom in the DFT code (1 atoms): 40 s on 8 vCPUs (AMD EPYC).", "r²SCAN+rVV10 single points for the adatom's vibrations in the DFT code, 6 runs (97 atoms): 27 to 56 s each on one H100.", "PBEsol relaxation of a bulk metal in the DFT code (1 atoms): 7 s on 8 vCPUs (AMD EPYC).", "PBEsol relaxation of a clean slab, 2 runs (96 atoms): 101 to 1,015 s each on 16 vCPUs (Intel Xeon, Intel Xeon 6975P-C).", "PBEsol single point of a clean slab, with the search for lower states, in the DFT code (96 atoms): 1,478 s on 16 vCPUs (Intel Xeon).", "PBEsol states of a free atom in the DFT code (1 atoms): 12 s on 8 vCPUs (AMD EPYC).", "PBEsol points that settle a minimum, and its search for lower states, in the DFT code, 3 runs (97 atoms): 33 to 37 s each on one H100.", "PBEsol points that settle a saddle, and its search for lower states, in the DFT code, 5 runs (97 atoms): 45 to 76 s each on one H100.", "RPBE relaxation of a bulk metal in the DFT code (1 atoms): 7 s on 8 vCPUs (AMD EPYC).", "RPBE relaxation of a clean slab, 2 runs (96 atoms): 78 to 1,030 s each on 16 vCPUs (AMD EPYC, Intel Xeon Platinum 8488C).", "RPBE single point of a clean slab, with the search for lower states, in the DFT code (96 atoms): 596 s on 16 vCPUs (Intel Xeon).", "RPBE states of a free atom in the DFT code (1 atoms): 14 s on 8 vCPUs (AMD EPYC).", "RPBE points that settle a minimum, and its search for lower states, in the DFT code, 3 runs (97 atoms): 37 to 38 s each on one H100.", "RPBE points that settle a saddle, and its search for lower states, in the DFT code, 5 runs (97 atoms): 48 to 81 s each on one H100."]}